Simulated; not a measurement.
{"formula": "La6C2NS3", "space_group": "C2/m", "property": "orbital make-up of the electronic states", "method": {"name": "r²SCAN, with Löwdin's projections of the states", "program": "our DFT code", "known_error": "In our tests on 61 crystals, our DFT code and VASP agreed within 0.05 eV on a centre and 1 point on a share nine times in ten, but another choice of orbitals often changes a share by 10 to 60% of itself, and typically moves a centre by 0.1 eV, or by 0.3 for an early metal's d and 0.7 for a metal's p."}, "notes": ["Our DFT code projects the states on free atoms' orbitals, made orthogonal by Löwdin's method, and our own script averages over energy, so counts and shares are approximate.", "A shell's centre is the mean energy of the middle 80% of its filled states, over all its element's atoms, and its marks are the means around their 10% and 90% points. Its count includes its share of the bonds, so a formally empty shell has one too.", "What a shell has below the lowest energy that is counted, as in the 2s bands of N, O and F, is left out, so its count can be short.", "Energies are from the Fermi level, and states are counted down to −12 eV. A shell may have gaps between its marks, so its centre is a mean and needn't be a level. Weight in a distant band can pull a mark far out, and the centre too.", "Densities of states are of both spins, and are converged to about 5%, except beside narrow peaks and in dips. Those at the Fermi level are averaged over about 0.1 eV, so beside a steep edge they take in its tail.", "The rest of the states lies in shells that aren't named, such as most elements' outer s, or in no orbital, as between the atoms. Most metals' empty p shells aren't projected on, so their neighbours' counts and shares take in part of that weight.", "The d shell of La is wide enough to take in part of the neighbours' states, so its weight in the filled states and at the Fermi level can be too high.", "The f shell of La is empty in the free atom, so its count is mixed in from other states, and its weight in the filled states and at the Fermi level depends much on the projection."], "values": {"filled_shells": {"La 5d": {"electrons_per_atom": 1.7, "centre_eV": -2.47, "lower_mark_eV": -5.9, "upper_mark_eV": -0.8}, "La 4f": {"electrons_per_atom": 0.2, "centre_eV": -2.13, "lower_mark_eV": -4.7, "upper_mark_eV": -0.9}, "C 2p": {"electrons_per_atom": 3.2, "centre_eV": -1.21, "lower_mark_eV": -1.7, "upper_mark_eV": -0.9}, "N 2p": {"electrons_per_atom": 4.0, "centre_eV": -2.38, "lower_mark_eV": -3.0, "upper_mark_eV": -2.0}, "S 3p": {"electrons_per_atom": 4.6, "centre_eV": -3.92, "lower_mark_eV": -4.5, "upper_mark_eV": -2.9}}, "states_at_the_fermi_level_per_eV_per_atom": 0.2, "mean_states_per_eV_per_atom_in_ranges_from_the_fermi_level": {"−1.5 to 0 eV": 0.64, "−0.3 to 0 eV": 0.17, "0 to 0.3 eV": 0.26, "0 to 1.5 eV": 0.39}, "shares_at_the_fermi_level_percent": {"La 5d": 78, "La 4f": 8, "C 2p": 6, "S 3p": 4, "N 2p": 1, "the rest": 3}, "states_at_the_fermi_level_per_eV_per_atom_of_its_element": {"La 5d": 0.31, "La 4f": 0.032, "C 2p": 0.069, "N 2p": 0.027, "S 3p": 0.033}}, "structure": {"cell": {"a": 6.859, "b": 11.875, "c": 7.15, "beta": 108.65}, "sites": [["La", "4i", 0.26, 0, 0.7843], ["La", "8j", 0.2376, 0.1657, 0.2153], ["C", "4g", 0, 0.3335, 0], ["N", "2a", 0, 0, 0], ["S", "2d", 0, 0.5, 0.5], ["S", "4h", 0, 0.1679, 0.5]], "relaxed_in": "r²SCAN", "starting_structure": "a calculated one from the Alexandria database"}, "ground_state": {"method": "r²SCAN", "program": "our DFT code", "energy_above_hull_meV_per_atom": 28, "magnetic_order": "none"}, "notes_on_the_results": {"notes": ["Within 1.5 eV of the Fermi level the density of states, per eV and atom and averaged over about 0.1 eV, is highest (1.82) at −1.10 eV. It stays above half of that from −1.53 to −0.93 eV, which reaches beyond those 1.5 eV. Within 1.5 eV of the Fermi level it is lowest (0.042) at −0.65 eV."]}, "run_times": {"this_property": ["Our DFT code, r²SCAN single point with density of states (12 atoms, 6×6×6 k-mesh, 1,440-point k-mesh for the density of states): 55 s on 16 vCPUs (AMD EPYC)."]}}